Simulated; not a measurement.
{"formula": "KH", "space_group": "Fm-3m", "property": "point defect", "of": {"defect": "Ca on K's site"}, "method": {"name": "r²SCAN supercell at one k-point, searched from several starting structures in PBEsol, corrected for its size, and set against HSE06's band edges", "program": "VASP 6.6.1, with our DFT code for the band edges and the permittivity, and pydefect 0.10.1 for the correction", "known_error": "Twenty donors' levels were 0.15 eV from measured ones on average, but the seven deeper than 0.1 eV were 0.4 off and the worst 1.4; formation energies were 0.5 eV off for Schottky and Frenkel pairs, nearly all in halides, and a like calculation of neutral oxygen vacancies was 0.8 eV off."}, "notes": ["Charges from +1 to −1 were calculated, in a supercell of 54 atoms whose images lie 12.0 Å apart. There, at one mean-value k-point, away from Γ, VASP relaxed ten defect structures with PBEsol, and then, with r²SCAN, the best at each charge that the defect held. A relaxation stops, often at its first step in the second functional, once it is predicted to gain under 4 meV more in the first or 8 meV in the second, and that gain is counted. One that runs out of steps may have up to 50 meV left. The size correction (after Kumagai and Oba) uses a static permittivity of 7.1.", "The remaining notes are on the crystal's structure and ground state.", "The gap in r²SCAN is typically 20 to 30% too narrow, by our tests."], "caution": "Some of these results are doubtful; see the notes after them.", "structure": {"cell": {"a": 5.658}, "sites": [["K", "4a", 0, 0, 0], ["H", "4b", 0.5, 0.5, 0.5]], "relaxed_in": "r²SCAN", "starting_structure": "a measured one from the Crystallography Open Database"}, "values": {"host_band_gap_eV": 4.5, "stable_charges": [1, 0], "transition_levels": [{"charges": "+1/0", "above_valence_band_eV": 4.36, "below_conduction_band_eV": 0.14, "kind": "shallow donor"}], "formation_energy_with_fermi_level_at_valence_band_top_eV": {"+1": -2.69, "0": 1.67}, "formation_energy_with_fermi_level_in_mid_gap_eV": -0.44, "growth_for_these_energies": {"chemical_potentials_from_elements_at_0_K_eV": {"Ca": -0.85, "K": 0.0}, "in_equilibrium_with": ["elemental K", "solid CaH₂ from the Materials Project"]}}, "ground_state": {"method": "r²SCAN", "program": "our DFT code", "energy_above_hull_meV_per_atom": 0, "magnetic_order": "none"}, "repeats": [{"of": "the study of a defect", "report": ["With r²SCAN, our DFT code recomputed the charge states that are stable or nearly so, on VASP's structures, with its own PAW files and elemental energies. The conditions of growth, the permittivity and HSE06's shift of the band edges weren't recomputed. Our DFT code's orbitals weren't examined, so VASP's runs decide which states count, and which of them move with a band edge. VASP's values are in brackets. Counting from the valence-band top, it has (+1/0) shallow, about 0.14 eV from the conduction-band bottom by a hydrogen-like model (shallow, about 0.14 eV from the conduction-band bottom by a hydrogen-like model). The defect's formation energy in mid-gap is −0.42 eV (−0.44 eV). A shallow level comes from our DFT code's own mass, but the search for a deeper state wasn't repeated.", "VASP finds no acceptor level, and the states that our DFT code repeated give none. A shallow level is a hydrogen-like estimate from our DFT code's own mass, and the search for a deeper state wasn't repeated.", "The repeat doesn't remove any doubt that the notes give."], "run_times": {"this_calculation": ["Our DFT code, r²SCAN single point, 2 runs (54 atoms, 1 k-point): 6 s and 16 s (charged cell) on 4 vCPUs (Intel Xeon).", "pydefect, finite-size charge corrections: 2 s on 4 vCPUs (Intel Xeon).", "Our DFT code, r²SCAN single point with band energies (2 atoms, 7×7×7 k-mesh, bands at 26 k-points): 3 s on 4 vCPUs (Intel Xeon).", "Together these used 1.8 vCPU-minutes."]}}], "notes_on_the_results": {"notes": ["Aligned by the mean electrostatic potential, HSE06's valence-band top lies 0.46 eV below r²SCAN's, and its conduction-band bottom 0.17 eV above r²SCAN's, whose gap is 3.87 eV with the supercell's settings. Unless it is said below, a deep level stays put while those edges move, so its depth changes by that edge's shift.", "The level (+1/0) is shallow: no deeper state of its electron was found by a search that began in PBEsol, and a hydrogen-like model with a calculated band mass of 0.52 free-electron masses binds it by roughly 0.14 eV.", "At a charge of +1, it has 6 H at 2.38 Å, where K had 6 H at 2.83 Å.", "By these energies the crystal can't form from H₂ at 1000 K and 1 bar (−0.71 eV for H), so the growth that needs the least of that gas is taken, whether or not it is the best.", "At a charge of −1 the extra electrons spread widely from each of the search's usual starting structures that settled in PBEsol, whose conduction band lies too low. So three distorted starting structures were relaxed again at a k-point where that band lies 0.73 eV higher. The lowest structure that kept those electrons localised was relaxed in r²SCAN at the usual k-point, but gave no such state there. A DX centre isn't ruled out.", "These numbers aren't settled, and are only for information. With the Fermi level at the valence-band top, the formation energy came out at 7.09 eV at a charge of −1.", "With the Fermi level less than 2.69 eV above the valence-band top its energy is below zero, so it would form until it had pushed the Fermi level back.", "Only the nearest neighbours are listed, so longer bonds may be left out. HSE06 often makes so wide a gap too narrow, by a few tenths of an eV or, in the widest, by over 2 eV, so levels may lie further from one edge or both than is given, and one just inside the true gap may be missed. The edges' error also passes into the formation energies of charged states, and of those with a shallow or localised carrier.", "The remaining notes are on the crystal's structure and ground state.", "Learned potentials relaxed some other structures of this formula and put them higher, and DFT didn't calculate them, so one may still be lower."]}, "run_times": {"this_property": ["Our DFT code, r²SCAN single point, 2 runs (2 atoms): 2 s (9×9×9 k-mesh) and 4 s (6×6×6 k-mesh) on 4 vCPUs.", "Our DFT code, HSE06 single point with band energies (2 atoms, 5×5×5 k-mesh, bands at 1 k-point): 2 s on 16 vCPUs (Intel Xeon).", "Our DFT code, r²SCAN single point with band energies (2 atoms, 7×7×7 k-mesh, bands at 4 k-points): 6 s on 4 vCPUs (Intel Xeon).", "Our DFT code, r²SCAN DFPT Γ-point phonons, permittivity and Born charges with their ground state (2 atoms, 6×6×6 k-mesh, further k-points of its own for the field's response): 10 s on 4 vCPUs (Intel Xeon).", "pydefect, finite-size charge corrections, 10 runs: 2 to 3 s each on 4 vCPUs, summing to 23 s.", "Its runs, timed or not, include those on the perfect crystal, and any on an element, but not those behind its hull of competing phases."]}}